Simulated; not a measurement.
{"material": "amorphous Mg₀.₆Hf₀.₄O₁.₄ on 4H-SiC", "family": "amorphous insulators on GaN and silicon carbide", "design": {"channel": "4H-SiC", "host": "Mg", "guest": "Hf", "share": 0.4, "nitrogen": 0}, "what": "one cell of amorphous Mg₀.₆Hf₀.₄O₁.₄", "formula": "Hf19Mg28O66", "method": "Quenched from the melt with the learned potential PET-MAD, which also gave the vibrations, and relaxed with its cell in r²SCAN (our DFT code). The gap with vibrations is from one snapshot, so its difference from the gap at rest is noisy. A gap is at Γ. It passes over one filled level for every 20 anions, and up to as many empty ones that are spread over fewer than ten atoms. The optical permittivity is from r²SCAN in VASP.", "check_against_measurements": {"summary": "Barriers for holes were compared with 18 photoemission values from three groups, mostly of simple oxides on GaN. A change of insulator within one group's values was 0.63 eV off, against 1.03 eV for predicting no change, but among the metal oxides alone it was hardly better than predicting no change. Barriers for electrons failed the same check (1.6 eV off, no better than no change), and oxynitrides, the interface's own dipole and the other properties are unchecked.", "properties": {"barrier for holes": {"bar": "missed, with an error in a change of 0.63 eV, where 0.5 was allowed and predicting no change gives 1.03", "least_change_taken_as_resolved": "0.65 eV"}}, "failed": {"barrier for electrons": "an error in a change of 1.63 eV, against a bar of 0.50 and 1.60 for predicting no change"}}, "caveats": ["The hybrid's gaps of these glasses can miss those of real films by about 2 eV either way. Silica's is 9.9 eV against a measured 8.9 (Afanas'ev and Stesmans, 2000), and MgO's barriers on GaN are 2.3 eV for holes and 0.1 for electrons, against a measured 1.2 and 2.8 (Supardan and colleagues, 2019)."], "caution": "Some of these results are doubtful; see the notes after them.", "quench_ps": 14.7, "partly_crystallised": false, "density_g_cm3": 6.168, "optical_permittivity_zz": 3.442, "gap_ev": {"r2scan": 4.409, "hse06": 5.404, "dielectric_dependent_pbe0": 6.524, "dielectric_dependent_pbe0_with_vibrations": 6.208}, "cations": {"Hf": {"anions_around": 6.105, "median_bond_angstrom": 2.098}, "Mg": {"anions_around": 4.75, "median_bond_angstrom": 2.04}}, "largest_force_left_ev_angstrom": 0.016, "structure_from_learned_potential": {"lattice_angstrom": [[11.147, 0.0, 0.0], [0.0, 11.147, 0.0], [0.0, 0.0, 11.147]], "sites_fractional": [["O", 0.6084, 0.9224, 0.7377], ["O", 0.3138, 0.7938, 0.8571], ["Mg", 0.2971, 0.621, 0.8038], ["Mg", 0.793, 0.8981, 0.7795], ["Hf", 0.7378, 0.1255, 0.5693], ["O", 0.4939, 0.3657, 0.0448], ["O", 0.2754, 0.4384, 0.1887], ["Mg", 0.3086, 0.1502, 0.7628], ["Hf", 0.2214, 0.5138, 0.0333], ["O", 0.9424, 0.5215, 0.6516], ["Hf", 0.9388, 0.4171, 0.0234], ["O", 0.9876, 0.286, 0.7259], ["O", 0.7143, 0.5863, 0.0626], ["Hf", 0.0462, 0.7189, 0.0462], ["Hf", 0.4691, 0.1972, 0.4625], ["Hf", 0.8373, 0.6234, 0.5453], ["Mg", 0.9396, 0.9565, 0.0823], ["O", 0.1635, 0.1129, 0.8655], ["Hf", 0.3203, 0.4138, 0.5934], ["O", 0.6387, 0.3972, 0.8204], ["O", 0.6556, 0.5671, 0.5477], ["O", 0.3059, 0.2285, 0.5464], ["Mg", 0.3472, 0.0722, 0.2578], ["Mg", 0.669, 0.4181, 0.1274], ["O", 0.8406, 0.4032, 0.1632], ["O", 0.4239, 0.7734, 0.6684], ["O", 0.6493, 0.2273, 0.4133], ["Hf", 0.6665, 0.41, 0.4503], ["O", 0.0404, 0.5462, 0.1197], ["O", 0.3569, 0.9994, 0.6845], ["O", 0.0611, 0.8349, 0.7442], ["O", 0.7793, 0.0136, 0.1318], ["Mg", 0.3053, 0.8271, 0.0489], ["O", 0.1867, 0.6577, 0.6766], ["O", 0.2243, 0.6818, 0.0904], ["Mg", 0.9108, 0.3471, 0.3079], ["Mg", 0.6943, 0.836, 0.394], ["O", 0.8049, 0.7053, 0.3769], ["O", 0.1164, 0.3514, 0.0048], ["O", 0.1154, 0.8919, 0.012], ["O", 0.2009, 0.1124, 0.3563], ["O", 0.4926, 0.3735, 0.523], ["Hf", 0.0236, 0.0949, 0.3267], ["Mg", 0.121, 0.2844, 0.8404], ["O", 0.0824, 0.3333, 0.2837], ["O", 0.7405, 0.1573, 0.768], ["O", 0.8638, 0.1794, 0.304], ["Mg", 0.0062, 0.8973, 0.5657], ["Mg", 0.199, 0.8336, 0.3346], ["Mg", 0.259, 0.0358, 0.5131], ["Mg", 0.179, 0.0599, 0.0327], ["O", 0.632, 0.8126, 0.2269], ["Mg", 0.4736, 0.8782, 0.3112], ["O", 0.8716, 0.0095, 0.6232], ["O", 0.023, 0.9236, 0.3762], ["O", 0.7755, 0.3052, 0.5926], ["O", 0.1576, 0.4353, 0.5104], ["Hf", 0.6286, 0.913, 0.0756], ["Hf", 0.8043, 0.3299, 0.7792], ["O", 0.648, 0.238, 0.1462], ["Hf", 0.5086, 0.807, 0.8366], ["O", 0.8494, 0.4589, 0.4341], ["O", 0.4219, 0.0207, 0.4279], ["Mg", 0.5752, 0.0957, 0.789], ["O", 0.5327, 0.0362, 0.1931], ["O", 0.1292, 0.0143, 0.6312], ["O", 0.8644, 0.27, 0.9458], ["O", 0.9239, 0.7134, 0.9164], ["O", 0.2359, 0.8398, 0.5072], ["Mg", 0.4978, 0.9356, 0.5843], ["O", 0.4526, 0.2079, 0.8658], ["Hf", 0.7039, 0.1155, 0.2649], ["Mg", 0.4416, 0.4001, 0.2285], ["Mg", 0.9697, 0.7558, 0.3425], ["Mg", 0.1746, 0.6451, 0.5036], ["O", 0.8932, 0.986, 0.9074], ["O", 0.8173, 0.7154, 0.7116], ["Hf", 0.4891, 0.6447, 0.5655], ["Mg", 0.0536, 0.9719, 0.8493], ["O", 0.3179, 0.8943, 0.2243], ["Hf", 0.4655, 0.3959, 0.8558], ["O", 0.5388, 0.7946, 0.4641], ["Hf", 0.2421, 0.8523, 0.6884], ["O", 0.58, 0.6484, 0.8231], ["O", 0.7106, 0.0059, 0.4211], ["O", 0.4173, 0.2415, 0.2976], ["Hf", 0.4973, 0.1806, 0.0565], ["Mg", 0.7861, 0.1157, 0.9507], ["O", 0.4709, 0.8624, 0.0075], ["Hf", 0.0123, 0.6582, 0.756], ["O", 0.1198, 0.5901, 0.892], ["O", 0.6967, 0.8177, 0.9354], ["Mg", 0.9801, 0.3752, 0.5648], ["O", 0.9257, 0.783, 0.1639], ["O", 0.6114, 0.0684, 0.9643], ["O", 0.3645, 0.5261, 0.9339], ["O", 0.0518, 0.0899, 0.1498], ["Mg", 0.1335, 0.508, 0.2799], ["O", 0.4199, 0.5191, 0.7057], ["O", 0.3137, 0.1506, 0.0976], ["O", 0.3502, 0.5755, 0.4859], ["Mg", 0.0061, 0.1339, 0.6407], ["Mg", 0.7606, 0.6851, 0.2009], ["Hf", 0.7447, 0.6397, 0.8959], ["O", 0.1255, 0.6721, 0.3365], ["O", 0.0138, 0.2115, 0.4842], ["O", 0.5997, 0.4561, 0.2916], ["Mg", 0.1883, 0.2737, 0.1574], ["O", 0.9872, 0.7243, 0.5329], ["O", 0.8622, 0.4911, 0.8757], ["O", 0.2813, 0.3381, 0.7621], ["O", 0.5632, 0.1149, 0.6071], ["Mg", 0.1704, 0.2753, 0.4287]]}, "structure_after_r2scan": {"lattice_angstrom": [[11.169, 0.016, -0.122], [0.016, 11.224, 0.089], [-0.122, 0.089, 11.015]], "sites_fractional": [["O", 0.6076, 0.9255, 0.7403], ["O", 0.3122, 0.7925, 0.8568], ["Mg", 0.292, 0.6208, 0.8055], ["Mg", 0.7884, 0.8957, 0.785], ["Hf", 0.7386, 0.1272, 0.5742], ["O", 0.4895, 0.3615, 0.0479], ["O", 0.278, 0.4397, 0.197], ["Mg", 0.305, 0.1513, 0.761], ["Hf", 0.2221, 0.5163, 0.0385], ["O", 0.9535, 0.5237, 0.6465], ["Hf", 0.9436, 0.4111, 0.0268], ["O", 0.9815, 0.287, 0.7318], ["O", 0.7012, 0.585, 0.0547], ["Hf", 0.0445, 0.7164, 0.0478], ["Hf", 0.4707, 0.1971, 0.4586], ["Hf", 0.839, 0.6221, 0.5433], ["Mg", 0.9357, 0.9491, 0.0893], ["O", 0.1537, 0.1128, 0.8576], ["Hf", 0.3295, 0.4175, 0.5851], ["O", 0.6345, 0.3976, 0.828], ["O", 0.6612, 0.5618, 0.5494], ["O", 0.3093, 0.2307, 0.5403], ["Mg", 0.3494, 0.0675, 0.2557], ["Mg", 0.6687, 0.4145, 0.119], ["O", 0.8399, 0.411, 0.162], ["O", 0.4206, 0.7822, 0.6678], ["O", 0.6519, 0.2275, 0.4137], ["Hf", 0.667, 0.4106, 0.4482], ["O", 0.0432, 0.5441, 0.1192], ["O", 0.3584, 0.0029, 0.6873], ["O", 0.0612, 0.8398, 0.7433], ["O", 0.7773, 0.0067, 0.1394], ["Mg", 0.3022, 0.8282, 0.0473], ["O", 0.1867, 0.6638, 0.6716], ["O", 0.2246, 0.6827, 0.0924], ["Mg", 0.9099, 0.3472, 0.3073], ["Mg", 0.6972, 0.8356, 0.3951], ["O", 0.8033, 0.7008, 0.3735], ["O", 0.1237, 0.3514, 0.0053], ["O", 0.1131, 0.8911, 0.0142], ["O", 0.2021, 0.1188, 0.3495], ["O", 0.4952, 0.3718, 0.5177], ["Hf", 0.024, 0.0992, 0.3225], ["Mg", 0.1235, 0.2894, 0.8392], ["O", 0.0792, 0.3282, 0.2766], ["O", 0.7359, 0.1565, 0.7736], ["O", 0.8633, 0.1809, 0.3035], ["Mg", 0.0016, 0.9045, 0.5639], ["Mg", 0.1924, 0.8386, 0.3293], ["Mg", 0.2623, 0.0384, 0.5077], ["Mg", 0.171, 0.0633, 0.0311], ["O", 0.6257, 0.8062, 0.2294], ["Mg", 0.4702, 0.8693, 0.3186], ["O", 0.8752, 0.0157, 0.6316], ["O", 0.0213, 0.9271, 0.3701], ["O", 0.7753, 0.3074, 0.5976], ["O", 0.178, 0.4466, 0.4825], ["Hf", 0.6262, 0.9091, 0.078], ["Hf", 0.7993, 0.3256, 0.7886], ["O", 0.6538, 0.2342, 0.14], ["Hf", 0.5067, 0.8101, 0.8356], ["O", 0.8493, 0.4558, 0.4329], ["O", 0.4232, 0.0209, 0.427], ["Mg", 0.5706, 0.0956, 0.7902], ["O", 0.5342, 0.034, 0.1952], ["O", 0.132, 0.0154, 0.6196], ["O", 0.8649, 0.2644, 0.9546], ["O", 0.9213, 0.7085, 0.914], ["O", 0.2407, 0.8426, 0.5017], ["Mg", 0.4987, 0.9375, 0.5845], ["O", 0.4494, 0.2061, 0.8672], ["Hf", 0.7044, 0.1137, 0.267], ["Mg", 0.446, 0.4012, 0.2261], ["Mg", 0.9676, 0.7564, 0.3443], ["Mg", 0.1995, 0.6525, 0.498], ["O", 0.8859, 0.9804, 0.9137], ["O", 0.8166, 0.7125, 0.7088], ["Hf", 0.5045, 0.6482, 0.5894], ["Mg", 0.0447, 0.9674, 0.8547], ["O", 0.3174, 0.8933, 0.2245], ["Hf", 0.4599, 0.3925, 0.8595], ["O", 0.5489, 0.7954, 0.4752], ["Hf", 0.2415, 0.8574, 0.686], ["O", 0.5855, 0.6581, 0.7904], ["O", 0.7143, 0.0049, 0.4264], ["O", 0.426, 0.2372, 0.2858], ["Hf", 0.496, 0.1768, 0.0602], ["Mg", 0.7834, 0.1121, 0.9605], ["O", 0.4676, 0.8655, 0.007], ["Hf", 0.0148, 0.6634, 0.7497], ["O", 0.1219, 0.5925, 0.8894], ["O", 0.6905, 0.8102, 0.9373], ["Mg", 0.956, 0.3689, 0.5685], ["O", 0.9237, 0.7779, 0.1628], ["O", 0.6086, 0.0652, 0.9671], ["O", 0.3638, 0.5248, 0.9376], ["O", 0.0434, 0.086, 0.1461], ["Mg", 0.1379, 0.5045, 0.2946], ["O", 0.4191, 0.5167, 0.7116], ["O", 0.3108, 0.1466, 0.0938], ["O", 0.3699, 0.5844, 0.4937], ["Mg", 0.0139, 0.1363, 0.6476], ["Mg", 0.7498, 0.6733, 0.2012], ["Hf", 0.7439, 0.6367, 0.889], ["O", 0.1244, 0.6753, 0.3365], ["O", 0.0137, 0.2175, 0.4879], ["O", 0.6046, 0.4567, 0.2855], ["Mg", 0.2007, 0.2757, 0.1628], ["O", 0.9781, 0.7351, 0.5349], ["O", 0.8598, 0.4854, 0.8798], ["O", 0.2806, 0.3372, 0.7559], ["O", 0.5638, 0.1165, 0.606], ["Mg", 0.1672, 0.278, 0.4302]]}, "notes_on_the_results": {"known_limit": "Against 12 measured cases on GaN and SiC, ten of this method's conduction edges were within about 0.8 eV, as often high as low. MgO's was about 3 eV too low, and that of an oxide of Al and Ti 1.5 eV too high. So a change in the barrier for electrons between insulators was no better than predicting none. "}, "run_times": ["r²SCAN and HSE06 on the channel's crystal in our DFT code (8 atoms): 8 s on 16 vCPUs (Intel Xeon).", "melt, quench and vibrations of the glass with PET-MAD, 6 runs (113 atoms): 3,678 to 3,972 s each on 4 vCPUs (AMD EPYC).", "r²SCAN relaxation of the glass in our DFT code, 6 runs (113 atoms): 161 to 482 s each on 16 vCPUs (AMD EPYC, Intel Xeon).", "levels of the glass in our DFT code, once with HSE06 and twice with dielectric-dependent PBE0, 6 runs (113 atoms): 420 to 601 s each on 16 vCPUs (AMD EPYC).", "melt and quench of the insulator on the channel with PET-MAD, 10 runs (288 atoms): 984 to 3,039 s each on 16 vCPUs (AMD EPYC).", "r²SCAN relaxation of the stack in our DFT code, 10 runs (384 atoms): 205 to 358 s each on 16 vCPUs (AMD EPYC, Intel Xeon)."]}